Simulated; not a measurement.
{"formula": "ScHf2Ir3", "space_group": "P4/mmm", "property": "relaxed structure and formation energy", "method": {"name": "r²SCAN", "program": "dft", "known_error": "On alloys and other crystals with few anions or none in our tests, it missed measured formation enthalpies by 0.05 eV per atom and volumes by 1.5% on average. Its competing phases and elements may have used any of our builds. Put on one zero, their energies agreed within 0.13 meV per atom in nine of ten, but about one magnetic run in fifty ended in another state."}, "notes": ["A learned potential took the relaxation's first steps, and DFT finished it. No distortion of lower symmetry was looked for, except any that an order of spins or orbitals brings, so the crystal may be unstable against one.", "The values with spin–orbit coupling rest on a further run, with no atom moved. All the others leave it out.", "The hull is built from a list of measured and predicted phases of these elements, in the same method. Most of those were relaxed by a learned potential and then loosely by DFT, which in a few left the potential's cell as it was.", "In our tests the cohesive energies of 22 transition metals missed by 0.4 eV per atom on average, and a compound carries its elements' errors in proportion.", "The states at the Fermi level are averaged over about 0.1 eV.", "A label such as Ir1 counts that element's sites, in the structure's order.", "The formation energy is relative to hcp Sc (ferromagnetic in r²SCAN, unlike the real metal; the moments lower that metal by about 40 meV per Sc atom), hcp Hf and fcc Ir.", "Our list of phases has no other structure of this formula, so none was compared."], "values": {"formation_energy_eV_per_atom": -1.022, "energy_above_hull_meV_per_atom": 54, "cohesive_energy_eV_per_atom": 7.38, "band_gap_eV": 0.0, "states_at_fermi_level_per_eV_per_atom": 0.53, "unenhanced_sommerfeld_coefficient_mJ_per_K2_per_mol_of_atoms": 1.26, "density_g_per_cm3": 15.82, "volume_Å3_per_atom": 17.11, "magnetic_order": "none", "formation_energy_with_spin_orbit_eV_per_atom": -1.018, "band_gap_with_spin_orbit_eV": 0.0, "states_at_fermi_level_with_spin_orbit_per_eV_per_atom": 0.54, "dimensions_of_bonding": 3, "is_polar": false, "nearest_neighbours_Å": {"Hf–Ir": 2.79, "Sc–Ir": 2.83}, "neighbours": {"Sc": "8 Ir at 2.83 Å, 4 Sc at 3.11 Å and 2 Hf at 3.50 Å", "Hf": "8 Ir (4 at 2.79 and 4 at 2.85 Å), 5 Hf (4 at 3.11 and 1 at 3.62 Å) and 1 Sc at 3.50 Å", "Ir1": "8 Hf at 2.85 Å and 4 Ir at 3.11 Å", "Ir2": "4 Hf at 2.79 Å, 4 Sc at 2.83 Å and 4 Ir at 3.11 Å"}, "lowest_mixture_of_other_formulas": [{"formula": "HfIr", "space_group": "Cmcm", "share_of_atoms": 0.667, "formation_energy_eV_per_atom": -1.053, "structure_is_by_analogy": true}, {"formula": "ScIr", "space_group": "Pm-3m", "share_of_atoms": 0.333, "formation_energy_eV_per_atom": -1.122, "structure_is_from": "the Materials Project"}], "energy_above_that_mixture_meV_per_atom": 54}, "structure": {"cell": {"a": 3.109, "c": 10.623}, "sites": [["Sc", "1a", 0, 0, 0], ["Hf", "2g", 0, 0, 0.3296], ["Ir", "1d", 0.5, 0.5, 0.5], ["Ir", "2h", 0.5, 0.5, 0.1676]], "relaxed_in": "r²SCAN", "before_relaxation": {"source": "a calculated one from the Alexandria database", "space_group": "P4/mmm", "cell": {"a": 3.178, "c": 10.345}, "sites": [["Sc", "1a", 0, 0, 0], ["Hf", "2g", 0, 0, 0.3311], ["Ir", "1d", 0.5, 0.5, 0.5], ["Ir", "2h", 0.5, 0.5, 0.1692]]}}, "notes_on_the_results": {"notes": ["No lower state came from starting with parallel spins."]}, "run_times": {"relaxation_and_ground_state": ["The learned potential PET-MAD, first guess at the structure, which DFT may not use (6 atoms): 13 s on 4 vCPUs (AMD EPYC).", "r²SCAN single point, 5 runs (6 atoms): from 11 s (100 k-points, spin-polarised) to 20 s (864 k-points) on 4 vCPUs (Intel Xeon), summing to 76 s.", "r²SCAN relaxation (6 atoms, 392 k-points, 5 steps): 13 s on 4 vCPUs (Intel Xeon).", "r²SCAN relaxation (6 atoms, 864 k-points, 4 steps): 9 s on 16 vCPUs (Intel Xeon).", "r²SCAN single point with band energies (6 atoms, 486 k-points, bands at 207 k-points): 29 s on 4 vCPUs (Intel Xeon).", "r²SCAN single point with density of states (6 atoms, 200 k-points, 1,600-point k-mesh for the density of states): 24 s on 4 vCPUs (Intel Xeon).", "r²SCAN+SOC single point with density of states (6 atoms, 200 k-points, 1,600-point k-mesh for the density of states): 10 s on 16 vCPUs (AMD EPYC).", "Together these used 15 vCPU-minutes."]}}